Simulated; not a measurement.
{"film": "amorphous La₂O₃", "guest": "La", "charge": "+3", "method": "Plane-wave PAW DFT in our DFT code, at Γ, in fixed periodic cells with one added atom of the guest. Many starts were proposed by a learned potential, and r²SCAN found every structure here, with a cutoff of 330 eV, coarse grids and a held total spin. Energies are single points at those structures, with a free spin and the program's search for lower electronic states, in r²SCAN, r²SCAN+rVV10 and PBEsol at 570 eV, and in HSE06 and DD-PBE0 at 510 eV. (The cutoffs are smooth, and the program's warnings quote their upper ends, 10% higher.) Another method may prefer another site, spin or path than r²SCAN's. DD-PBE0 is PBE0 with 1/ε∞ of exact exchange, here 0.24. A full shell with a wide gap was tested for a magnetic state only in r²SCAN. There is no spin–orbit coupling, and no thermal or zero-point term. A cell's highest filled and lowest empty Kohn–Sham levels are given where they lie at the guest, shifted for its images, which can put them outside the gap.", "cells": "The film is modelled by 6 periodic cells, with no surface, which were chosen from 9 for a low energy and a wide gap. First the learned potential PET-MAD-S 1.6 quenched them from the melt at a median rate of about 400 K/ps, with springs to keep hot anions from pairing. r²SCAN, in an earlier build of our DFT code, then aged each by keeping whichever of over 100 local disturbances lowered it, and r²SCAN+rVV10 relaxed it to zero stress. This record uses 1 of them. Cell 1 is left out, as its film partly crystallised during the searches. Cell 2 is left out, as its film partly crystallised during the searches.", "check_against_measurements": "This film and charge haven't been checked. In the method's main check, which it missed, singly charged ions' barriers in SiO₂ and As₂Se₃ were about a quarter too low. Six looser comparisons were from 56% too low to 31% too high, and four disputed or doubtful measurements were missed by factors of 2 to 9.", "known_errors": "Cells' barriers scatter by a median 21% of their mean. A missed chain leaves a barrier too high, and a missed site too low. Searched twice as hard from another seed, 11 barriers under 2.8 eV moved by a mean of 7% (37% at worst). Higher ones are usually too high: 11 moved by a mean of 12% (39% at worst), mostly downwards. The RPA, at r²SCAN's structures, differed from 113 full shells' barriers by a mean of 4%, and VASP's r²SCAN from 14 barriers by 1%. In cells four times as large, 9 barriers at charge +1 moved by a mean of 1.4%, and 3 other saddles weren't found again. Real films have rarer and deeper traps, and other defects, than a few small cells do.", "film_alone": {"atoms_in_a_cell": {"La": 42, "O": 63}, "density_g_per_cm3": 6.12, "r²SCAN_permittivity_at_Γ_as_a_median_of_three_cells": {"static": 26.45, "optical": 4.24}, "gap_at_Γ_eV": {"r²SCAN": 3.68, "r²SCAN+rVV10": 3.57, "PBEsol": 3.22, "HSE06": 4.67, "DD-PBE0": 5.32}}, "definitions": "A cell's barrier is the highest top on the lowest chain of hops found that takes the guest from its lowest site to a site at least 10 Å away, and counts from the lowest site. The search, in r²SCAN, pulled the guest from the low sites in many directions, ran elastic bands between some of them, converged the saddles that mattered, and relaxed to both sides of each. The other methods were run only at the first site and r²SCAN's one or two highest tops, so they can miss their own highest. It's that atom's own barrier, with no field and no other defect. The charge is the whole cell's, and the barrier has no correction for its images. The film's strain energy is that of its atoms as they stand, with the guest taken away, over the untouched film. Its lasting change compares the last site with the first, each emptied and relaxed. Two of the film's atoms count as bonded up to 0.33 Å over their covalent radii's sum, unless both are Si, Ge, B or P and they share two or more N, O or C neighbours. A bond is listed as broken or made only if their distance also changes by over 0.5 Å, and a metal's contacts with metals, Si or Ge aren't listed.", "this_charge's_mean_energy_over_the_stablest_at_mid-gap_eV": {"r²SCAN": 0.0, "HSE06": 0.0}, "mean_barrier_eV": {"r²SCAN": 3.26, "r²SCAN+rVV10": 3.2, "PBEsol": 3.22, "HSE06": 3.6, "DD-PBE0": 3.58}, "methods_spread_percent_of_r²SCAN's": 12, "rates": {"about": "log₁₀ of the rate a second of such a move, from each method's mean barrier, with an assumed prefactor of 10¹³ a second, no field, and the film and the charge unchanged. An error of 0.2 eV is 1.5 powers of ten at 400 °C.", "100 °C": {"r²SCAN": -31.0, "r²SCAN+rVV10": -30.2, "PBEsol": -30.5, "HSE06": -35.6, "DD-PBE0": -35.4, "r²SCAN's_slowest_and_fastest_cells": [-31.0, -31.0]}, "400 °C": {"r²SCAN": -11.4, "r²SCAN+rVV10": -11.0, "PBEsol": -11.1, "HSE06": -14.0, "DD-PBE0": -13.8, "r²SCAN's_slowest_and_fastest_cells": [-11.4, -11.4]}}, "by_cell": {"cell 3": {"search": "4 paths that a learned potential proposed, 80 pulls and 4 bands met 89 sites and 18 converged saddles, in 9,153 force calls, of which the last 4,843 gained little or nothing.", "barrier_eV": {"r²SCAN": 3.26, "r²SCAN+rVV10": 3.2, "PBEsol": 3.22, "HSE06": 3.6, "DD-PBE0": 3.58}, "r²SCAN": {"lowest_site": {"film's_bonds_changed": {"broken": {"La–O": 9}, "made": {"La–O": 5}}, "neighbours_Å": "O 2.36, O 2.37, O 2.45, O 2.52, O 2.52, O 2.56, O 3.11, La 3.33", "guest's_Bader_charge_e": 2.05, "cell's_moment_μB": 0, "film's_strain_energy_eV": 5.77, "atoms_within_3.6_Å_of_the_guest_xyz": "O -1.33 0.61 1.85; O 1.98 -0.22 1.28; O 1.67 1.47 -1.02; O -2.15 -0.98 -0.87; O 0.51 -1.18 -2.17; O -0.28 -2.28 1.14; O -1.72 2.37 -1.05; La 1.98 -2.63 -0.48; La 0.74 1.40 3.07; La -3.37 0.94 -0.07"}, "highest_top": {"distance_from_the_lowest_site_Å": 3.8, "film's_bonds_changed_since_then": {"broken": {"La–O": 6}, "made": {"La–O": 14}}, "neighbours_Å": "O 2.24, O 2.24, O 2.30, O 2.36", "guest's_Bader_charge_e": 2.0, "cell's_moment_μB": 0, "film's_strain_energy_eV": 6.69, "atoms_within_3.6_Å_of_the_guest_xyz": "O -0.05 -1.54 1.62; O -0.28 2.18 0.42; O -0.29 -1.93 -1.22; O 2.15 0.37 -0.90; La 0.81 2.46 -1.80; La -2.41 -2.09 0.51; O 0.20 0.61 -3.33; O -3.40 -0.51 -0.62; La 1.72 -1.24 -2.84"}, "hops": [{"top_eV": 2.41, "neighbours_at_the_top_Å": "O 2.33, O 2.38, O 2.45, O 2.50, O 2.58, O 2.60", "next_site_eV": 2.15, "neighbours_there_Å": "O 2.29, O 2.38, O 2.42, O 2.46, O 2.52, O 2.82", "guest_moves_Å": 2.8, "film's_largest_move_Å": 2.2, "lesser_sites_passed": 3}, {"top_eV": 3.26, "neighbours_at_the_top_Å": "O 2.24, O 2.24, O 2.30, O 2.36", "next_site_eV": 1.92, "neighbours_there_Å": "O 2.32, O 2.35, O 2.35, O 2.46, O 2.66, O 2.66, La 3.09, O 3.21, O 3.29", "guest_moves_Å": 3.8, "film's_largest_move_Å": 2.0, "lesser_sites_passed": 7}, {"top_eV": 2.39, "neighbours_at_the_top_Å": "O 2.31, O 2.34, O 2.35, O 2.46, O 2.63, O 2.68, La 3.14, O 3.21", "next_site_eV": 2.21, "neighbours_there_Å": "O 2.32, O 2.34, O 2.35, O 2.46, O 2.62, O 2.68, La 3.14, O 3.22", "guest_moves_Å": 0.1, "film's_largest_move_Å": 0.9}, {"top_eV": 3.18, "neighbours_at_the_top_Å": "O 2.26, O 2.27, O 2.42, O 2.55, O 2.57, O 2.68, O 3.24", "next_site_eV": 0.46, "neighbours_there_Å": "O 2.29, O 2.34, O 2.36, O 2.48, O 2.52, O 2.95", "guest_moves_Å": 2.8, "film's_largest_move_Å": 3.1}, {"top_eV": 2.74, "neighbours_at_the_top_Å": "O 2.26, O 2.35, O 2.42, O 2.48, O 2.49, O 2.94, La 3.15", "next_site_eV": 0.18, "neighbours_there_Å": "O 2.24, O 2.34, O 2.37, O 2.51, O 2.59, O 2.63", "guest_moves_Å": 4.1, "film's_largest_move_Å": 3.6, "lesser_sites_passed": 1}, {"top_eV": 2.65, "neighbours_at_the_top_Å": "O 2.23, O 2.26, O 2.39, O 2.40, La 3.59", "next_site_eV": 0.82, "neighbours_there_Å": "O 2.27, O 2.37, O 2.38, O 2.42, O 2.55, O 3.22", "guest_moves_Å": 3.8, "film's_largest_move_Å": 2.9}], "film's_bonds_changed_at_the_end": {"broken": {"La–O": 11}, "made": {"La–O": 13}}, "lasting_change_in_the_film_eV": -0.18}}}, "run_times": ["further relaxations at one charge, in r²SCAN at the searches' cutoff, in our DFT code (106 atoms): 3,315 s on 8 vCPUs (AMD EPYC).", "a stretch of the search for hops, in r²SCAN at the searches' cutoff, in our DFT code, 3 runs (106 atoms): 4,795 to 7,800 s each on 8 vCPUs (AMD EPYC).", "searches for saddles and their ends with a learned potential, and not DFT, 2 runs (106 atoms): 796 to 827 s each on one shared H100.", "saddles from proposed paths, in r²SCAN at the searches' cutoff, in our DFT code (106 atoms): 8,964 s on 8 vCPUs (AMD EPYC).", "a stretch of the search for hops, in r²SCAN at the searches' cutoff, in our DFT code, 2 runs (106 atoms): 4,136 to 9,042 s each on 16 vCPUs (Intel Xeon).", "single points in r²SCAN, with the search for lower states, in our DFT code, 4 runs (105 to 106 atoms): 142 to 1,429 s each on 8 vCPUs (AMD EPYC, Intel Xeon).", "single points in r²SCAN, then r²SCAN+rVV10, then PBEsol, with the search for lower states, in our DFT code, 3 runs (106 atoms): 177 to 376 s each on 8 vCPUs (Intel Xeon).", "single points in HSE06, then DD-PBE0, with the search for lower states, in our DFT code, 2 runs (106 atoms): 175 to 251 s each on 16 vCPUs (AMD EPYC, Intel Xeon).", "single points in HSE06, then DD-PBE0, with the search for lower states, in our DFT code (106 atoms): 16 s on one H100.", "relaxations of the film with the guest taken out, in r²SCAN at the searches' cutoff, in our DFT code (105 atoms): 2,969 s on 4 vCPUs (Intel Xeon)."]}